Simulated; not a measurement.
{"formula": "Y5Sc4Ir4", "space_group": "I4/m", "property": "Bader charges", "method": {"name": "r²SCAN, with Bader's analysis of the density", "program": "our DFT code", "known_error": "In our tests on over 100 crystals, our DFT code's and VASP's mean charges of an element differed by 0.01 e in the median, and by about 0.3 e at most, in perchlorates, where our DFT code's match a calculation with all the electrons."}, "notes": ["Sites are numbered by element in the order of the structure's list, and are given only where an element's atoms differ by 0.05 e or more.", "A Bader charge is not an oxidation state: in a salt it's usually smaller, and in an alloy it also counts how the atoms share the space.", "Our own script averages the atoms' charges, and gives any maximum of the density on a bond between two like atoms of a non-metal or metalloid to those atoms.", "Electrons between the atoms, as in an electride, count as an atom's unless the density has a maximum there.", "The values leave out spin–orbit coupling."], "structure": {"cell": {"a": 11.862, "c": 4.196}, "sites": [["Y", "2a", 0, 0, 0], ["Y", "8h", 0.3093, 0.3701, 0], ["Sc", "8h", 0.1086, 0.5945, 0], ["Ir", "8h", 0.0724, 0.2557, 0]], "relaxed_in": "r²SCAN", "starting_structure": "a calculated one from the Alexandria database"}, "values": {"mean_charges_e": {"Y": 1.42, "Sc": 1.25, "Ir": -3.02}, "charges_of_unlike_sites_e": {"Y1": 0.89, "Y2": 1.55}, "mean_basin_volumes_Å3": {"Y": 18.1, "Sc": 13.5, "Ir": 37.6}}, "ground_state": {"method": "r²SCAN", "program": "our DFT code", "energy_above_hull_meV_per_atom": 70, "magnetic_order": "none"}, "run_times": {"this_property": ["Our DFT code, r²SCAN single point with Bader charges (13 atoms, 324 k-points): 13 s on 16 vCPUs (AMD EPYC)."]}}